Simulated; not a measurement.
{"formula": "LaAu2Ge2", "space_group": "I4/mmm", "property": "plasma frequency and Fermi velocity", "method": {"name": "r²SCAN", "program": "The DFT code and BoltzTraP2 26.3.1", "known_error": "In our tests on 28 metals, its plasma frequencies missed the measured ones by 13% in the median and were mostly too high, most of all in the magnets Fe and FeSn, at 1.7 and 2.6 times the measured."}, "notes": ["BoltzTraP2 interpolated the bands from 444 irreducible k-points. The sums over the Fermi surface are at 300 K, without spin–orbit coupling. The plasma frequency is Drude's, unscreened. All electrons are taken to have one mean free path λ, which isn't calculated. Correlations that make electrons heavier are left out."], "values": {"plasma_frequency_eV": 4.91, "rms_fermi_velocity_1e5_m_per_s": 8.42, "resistivity_times_mean_free_path_1e-16_ohm_m2": 17.5, "lowest_plasma_frequency_eV": 4.77, "highest_plasma_frequency_eV": 5.17, "resistivity_times_mean_free_path_along_best_axis_1e-16_ohm_m2": 15.3, "resistivity_times_mean_free_path_along_worst_axis_1e-16_ohm_m2": 18.8}, "structure": {"cell": {"a": 4.469, "c": 10.49}, "sites": [["La", "2a", 0, 0, 0], ["Au", "4d", 0, 0.5, 0.25], ["Ge", "4e", 0, 0, 0.3825]], "relaxed_in": "r²SCAN", "starting_structure": "a calculated one from the Alexandria database"}, "ground_state": {"method": "r²SCAN", "program": "dft", "energy_above_hull_meV_per_atom": 0, "magnetic_order": "none"}, "notes_on_the_results": {"notes": ["The plasma frequency is 4.77 eV in the ab plane and 5.17 along c, with a root mean square of 4.91. On their own k-mesh, these sums have 0.27 states per eV and atom at the Fermi level.", "The resistivity times λ is 18.8 × 10⁻¹⁶ Ω m² in the ab plane and 15.3 along c, with a harmonic mean of 17.5."]}, "run_times": {"this_property": ["r²SCAN single point with band energies, 4 runs (5 atoms, 512 k-points): from 21 s (bands at 89 k-points) to 36 s (bands at 320 k-points) on 4 vCPUs (AMD EPYC), summing to 1.9 min.", "r²SCAN single point with band energies (5 atoms, 512 k-points, bands at 444 k-points): 13 s on 16 vCPUs (AMD EPYC).", "BoltzTraP2, band interpolation and Boltzmann transport, 3 runs (5 atoms, 5 bands): from 9 s (180 irreducible k-points) to 12 s (444 irreducible k-points) on 4 vCPUs (AMD EPYC), summing to 32 s.", "Together these used 13 vCPU-minutes."]}}